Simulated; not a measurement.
{"formula": "La5O2NS4", "space_group": "C2/m", "property": "lattice thermal conductivity", "of": {"temperature_K": 600}, "method": {"name": "the phonons' Boltzmann equation with three-phonon, four-phonon and isotope scattering, and wave-like tunnelling between branches, on forces from r²SCAN", "program": "The DFT code, phono3py 4.13 and FourPhonon 1.3, with our own scripts for the force constants", "known_error": "In our test of r²SCAN near 300 K on 7 crystals with such strongly damped phonons, it was typically a factor of 1.4 from the measured value, and mostly too low."}, "notes": ["The crystal is taken as perfectly ordered, and any mixing of its elements on one kind of site, as in a solid solution, would usually lower the conductivity, and greatly if their masses differ widely.", "The conductivity is a mean over directions, for the perfect lattice as it is at 0 K, whether or not that survives to this temperature.", "The force constants were fitted to the forces in 70 randomly displaced supercells, with Born charges found by perturbation theory with r²SCAN.", "The strongest bonds set the cubic forces' share, which says little of a loosely held atom.", "The carriers' medians are weighted by the heat that each mode carries, and that of the free path needn't be the product of the other two. These medians follow whichever modes still carry the heat, so more scattering can raise them.", "The carriers' speed along a direction is only its part that way, and the figures that name no direction are of the mean.", "Branches are counted from the lowest at each wavevector.", "The phonons' mesh has 270 wavevectors, and a listed mode's share of the heat is that of all its equivalent wavevectors together. The modes nearest Γ also stand for the longer waves that the mesh misses, so their shares, and those of the lowest frequencies, depend on the mesh.", "Tunnelling between branches is in the conductivity, and is left out of the shares of the heat and of the medians.", "The grains' walls are taken to scatter every phonon. The values by axis within one grain have the bulk crystal's tunnelling.", "An element's sites are numbered in the order in which the structure lists them.", "Wavevectors q are in the reciprocal axes of the conventional cell.", "The remaining notes are on the crystal's structure and ground state.", "The gap in r²SCAN is typically 20 to 30% too narrow, by our tests."], "caution": "Some of these results are doubtful; see the notes after them.", "values": {"conductivity_W_per_m_K": 1.6, "conductivity_by_axis_W_per_m_K": {"a": 1.5, "b": 2.2, "c": 1.1}, "principal_conductivities_W_per_m_K": [1.1, 1.5, 2.2], "isotopically_pure_conductivity_W_per_m_K": 1.6, "conductivity_in_100_nm_grains_W_per_m_K": 1.3, "conductivity_by_axis_within_one_100_nm_grain_W_per_m_K": {"a": 1.2, "b": 1.9, "c": 0.86}, "frequency_below_which_heat_is_carried_in_100_nm_grains_cm-1": {"50%": 53, "90%": 127}, "percent_of_heat_by_the_lowest_three_branches_in_100_nm_grains": 48, "lattice_thermal_diffusivity_mm2_per_s": 0.88, "isochoric_heat_capacity_MJ_per_m3_K": 1.82, "heat_carriers": {"median_free_path_nm": 17, "median_speed_km_per_s": 2.5, "median_lifetime_ps": 6.3, "percent_of_heat_capacity_that_carries_half_the_heat": 0.64}, "heat_carriers_along_the_best_direction": {"median_speed_km_per_s": 1.8, "median_lifetime_ps": 4.1, "percent_of_heat_capacity_that_carries_half_the_heat": 1.0}, "heat_carriers_along_the_worst_direction": {"median_speed_km_per_s": 1.9, "median_lifetime_ps": 9.0, "percent_of_heat_capacity_that_carries_half_the_heat": 0.18}, "frequency_below_which_heat_is_carried_cm-1": {"50%": 46, "90%": 117}, "percent_of_heat_by_frequency_cm-1": {"0 to 20": 10, "20 to 40": 30, "40 to 60": 29, "60 to 80": 12, "80 to 100": 6, "100 to 120": 4, "120 to 140": 3, "140 to 160": 1, "160 to 180": 0, "180 to 200": 0, "over 200": 5}, "percent_of_heat_by_branch": {"1": 15, "2": 23, "3": 16, "4": 7, "5": 13, "6": 3, "7 to 72": 22}, "modes_that_carry_the_most_heat": [{"branch": 3, "at": "q = (0, 1/15, 0)", "equivalent_wavevectors": 2, "frequency_cm-1": 28, "speed_km_per_s": 5.1, "lifetime_ps": 20, "percent_of_heat": 3.5}, {"branch": 5, "at": "q = (1/3, 0, −1/3)", "equivalent_wavevectors": 2, "frequency_cm-1": 46, "speed_km_per_s": 4.9, "lifetime_ps": 14, "percent_of_heat": 3.0}, {"branch": 2, "at": "q = (1/3, 1/15, 0)", "equivalent_wavevectors": 4, "frequency_cm-1": 26, "speed_km_per_s": 2.8, "lifetime_ps": 22, "percent_of_heat": 2.7}, {"branch": 3, "at": "q = (1/3, 1/15, 0)", "equivalent_wavevectors": 4, "frequency_cm-1": 45, "speed_km_per_s": 4.6, "lifetime_ps": 8.0, "percent_of_heat": 2.5}, {"branch": 5, "at": "q = (0, 1/15, 1/3)", "equivalent_wavevectors": 4, "frequency_cm-1": 42, "speed_km_per_s": 4.3, "lifetime_ps": 9.0, "percent_of_heat": 2.5}, {"branch": 2, "at": "q = (0, 1/15, 0)", "equivalent_wavevectors": 2, "frequency_cm-1": 15, "speed_km_per_s": 2.9, "lifetime_ps": 44, "percent_of_heat": 2.4}, {"branch": 3, "at": "q = (1/3, 0, 0)", "equivalent_wavevectors": 2, "frequency_cm-1": 36, "speed_km_per_s": 4.9, "lifetime_ps": 9.8, "percent_of_heat": 2.3}, {"branch": 3, "at": "q = (0, 0, 1/3)", "equivalent_wavevectors": 2, "frequency_cm-1": 30, "speed_km_per_s": 4.3, "lifetime_ps": 12, "percent_of_heat": 2.1}], "heat_capacity_weighted_anharmonic_linewidth_percent_of_frequency": 5.0, "cubic_forces_at_classical_thermal_displacements_percent_of_harmonic": 20, "four_phonon_percent_of_heat_carrying_phonons_scattering": 12, "tunnelling_percent_of_conductivity": 22}, "structure": {"cell": {"a": 15.785, "b": 4.097, "c": 16.789, "beta": 101.03}, "sites": [["La", "4i", 0.0165, 0, 0.1673], ["La", "4i", 0.0777, 0, 0.5933], ["La", "4i", 0.2666, 0, 0.2064], ["La", "4i", 0.3591, 0, 0.5859], ["La", "4i", 0.3756, 0, 0.9755], ["O", "4i", 0.138, 0, 0.0964], ["O", "4i", 0.4966, 0, 0.0857], ["N", "4i", 0.0728, 0, 0.4504], ["S", "4i", 0.1786, 0, 0.9005], ["S", "4i", 0.2869, 0, 0.4057], ["S", "4i", 0.3426, 0, 0.7567], ["S", "4i", 0.453, 0, 0.2835]], "relaxed_in": "r²SCAN", "starting_structure": "a calculated one from the Materials Project"}, "ground_state": {"method": "r²SCAN", "program": "dft", "energy_above_hull_meV_per_atom": 3, "magnetic_order": "none"}, "notes_on_the_results": {"notes": ["The direction of the lowest principal value lies 4° from the normal to a and b.", "The conductivity would be 12% higher without four-phonon scattering, and 1% lower in the relaxation-time approximation.", "Our own correction for the longest sound waves, which phono3py's mesh samples poorly, gives 12% of the conductivity.", "Tunnelling isn't calculated again for the mean values without four-phonon scattering, with one isotope of each element and in grains, but is held at 0.34 W/(m K).", "By the fitted force constants, the lowest optical mode at Γ is 43 cm⁻¹, moving the atoms mostly along a, with 87% of its kinetic energy on La (32% on La4 and 23% on La2); and the lowest mode of the waves that double the cell, at q = (0, 0, 1/2), is 25 cm⁻¹, with 80% of its kinetic energy on La (29% on La5 and 26% on La1) and 14% on S. Under 40 cm⁻¹ the fit can be off by tens of cm⁻¹, and can hide a weak instability.", "At 600 K its phonons are strongly damped. Heat then also shifts their frequencies, which is left out, and can change the value by a third or more.", "A separate calculation of its harmonic spectrum, by frozen waves, found no imaginary mode at its own wavevectors."]}, "run_times": {"this_property": ["Drawing of randomly displaced supercells: 3 s on 4 vCPUs (Intel Xeon).", "r²SCAN single point, 74 runs: from 14 s (96 atoms, 2 k-points) to 2.0 min (120 atoms, 12 k-points) on 16 vCPUs, summing to 38 min.", "r²SCAN DFPT permittivity and Born charges with their ground state (24 atoms, 40 k-points, further k-points of its own for the field's response): 41 s on 16 vCPUs (AMD EPYC).", "phono3py and FourPhonon, phonon Boltzmann transport with three-phonon scattering and randomly sampled four-phonon processes, after a fit of force constants to given forces (24 atoms, 270 three-phonon q-points): 11 min on 16 vCPUs (AMD EPYC).", "Together these used 13 vCPU-hours."]}}